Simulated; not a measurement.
{"formula": "Ba2OI2", "space_group": "Ibam", "property": "lattice thermal conductivity", "of": {"temperature_K": 600}, "method": {"name": "the phonons' Boltzmann equation with three-phonon, four-phonon and isotope scattering, and wave-like tunnelling between branches, on forces from r²SCAN+rVV10", "program": "The DFT code, phono3py 4.13 and FourPhonon 1.3, with our own scripts for the force constants", "known_error": "In our test of r²SCAN near 300 K on 7 crystals with such strongly damped phonons, it was typically a factor of 1.4 from the measured value, and mostly too low."}, "notes": ["The crystal is taken as perfectly ordered, and any mixing of its elements on one kind of site, as in a solid solution, would usually lower the conductivity, and greatly if their masses differ widely.", "The conductivity is a mean over directions, for the perfect lattice as it is at 0 K, whether or not that survives to this temperature.", "The force constants were fitted to the forces in 128 randomly displaced supercells, with Born charges found by perturbation theory with r²SCAN.", "The strongest bonds set the cubic forces' share, which says little of a loosely held atom.", "The carriers' medians are weighted by the heat that each mode carries, and that of the free path needn't be the product of the other two. These medians follow whichever modes still carry the heat, so more scattering can raise them.", "The carriers' speed along a direction is only its part that way, and the figures that name no direction are of the mean.", "Branches are counted from the lowest at each wavevector.", "The phonons' mesh has 990 wavevectors, and a listed mode's share of the heat is that of all its equivalent wavevectors together. The modes nearest Γ also stand for the longer waves that the mesh misses, so their shares, and those of the lowest frequencies, depend on the mesh. The four-phonon rates are sampled at random, so the lifetime and share of a mode that is scattered mostly that way can be far off.", "Tunnelling between branches is in the conductivity, and is left out of the shares of the heat and of the medians.", "Wavevectors q are in the reciprocal axes of the conventional cell. After ≡ comes the shortest equivalent one.", "The values leave out spin–orbit coupling.", "The remaining notes are on the crystal's structure and ground state.", "The gap in r²SCAN+rVV10 is typically 20 to 30% too narrow, by our tests.", "With spin–orbit coupling a gap in r²SCAN+rVV10 is usually too narrow, so it needn't be nearer the real one than the gap without."], "caution": "Some of these results are doubtful; see the notes after them.", "structure": {"cell": {"a": 7.445, "b": 14.012, "c": 6.794}, "sites": [["Ba", "8j", 0.174, 0.094, 0], ["O", "4a", 0, 0, 0.25], ["I", "8j", 0.1607, 0.3499, 0]], "relaxed_in": "r²SCAN+rVV10", "starting_structure": "a calculated one from the Materials Project"}, "values": {"conductivity_W_per_m_K": 0.55, "conductivity_by_axis_W_per_m_K": {"a": 0.37, "b": 0.39, "c": 0.88}, "isotopically_pure_conductivity_W_per_m_K": 0.55, "conductivity_in_100_nm_grains_W_per_m_K": 0.51, "conductivity_by_axis_within_one_100_nm_grain_W_per_m_K": {"a": 0.34, "b": 0.36, "c": 0.82}, "frequency_below_which_heat_is_carried_in_100_nm_grains_cm-1": {"50%": 35, "90%": 291}, "percent_of_heat_by_the_lowest_three_branches_in_100_nm_grains": 57, "lattice_thermal_diffusivity_mm2_per_s": 0.48, "isochoric_heat_capacity_MJ_per_m3_K": 1.15, "heat_carriers": {"median_free_path_nm": 3.9, "median_speed_km_per_s": 1.5, "median_lifetime_ps": 2.4, "percent_of_heat_capacity_that_carries_half_the_heat": 2.4}, "heat_carriers_along_the_best_direction": {"median_speed_km_per_s": 1.5, "median_lifetime_ps": 2.0, "percent_of_heat_capacity_that_carries_half_the_heat": 2.5}, "heat_carriers_along_the_worst_direction": {"median_speed_km_per_s": 1.1, "median_lifetime_ps": 3.4, "percent_of_heat_capacity_that_carries_half_the_heat": 0.71}, "frequency_below_which_heat_is_carried_cm-1": {"50%": 32, "90%": 244}, "percent_of_heat_by_frequency_cm-1": {"0 to 50": 66, "50 to 100": 18, "100 to 150": 6, "150 to 200": 0, "200 to 250": 0, "250 to 300": 1, "300 to 350": 4, "over 350": 4}, "percent_of_heat_by_branch": {"1": 19, "2": 21, "3": 22, "4": 3, "5": 2, "6": 2, "7 to 30": 32}, "modes_that_carry_the_most_heat": [{"branch": 3, "at": "q = (0, 1/5, 1/11)", "equivalent_wavevectors": 4, "frequency_cm-1": 18, "speed_km_per_s": 2.9, "lifetime_ps": 14, "percent_of_heat": 2.2}, {"branch": 3, "at": "q = (1/9, 1/5, 1/11)", "equivalent_wavevectors": 8, "frequency_cm-1": 23, "speed_km_per_s": 2.8, "lifetime_ps": 7.4, "percent_of_heat": 1.9}, {"branch": 3, "at": "q = (0, 0, 1/11)", "equivalent_wavevectors": 2, "frequency_cm-1": 16, "speed_km_per_s": 3.5, "lifetime_ps": 13, "percent_of_heat": 1.6}, {"branch": 2, "at": "q = (1/9, 1/5, 0)", "equivalent_wavevectors": 4, "frequency_cm-1": 10, "speed_km_per_s": 1.6, "lifetime_ps": 27, "percent_of_heat": 1.4}, {"branch": 3, "at": "q = (1/9, 0, 1/11)", "equivalent_wavevectors": 4, "frequency_cm-1": 21, "speed_km_per_s": 3.2, "lifetime_ps": 7.3, "percent_of_heat": 1.4}, {"branch": 2, "at": "q = (0, 0, 1/11)", "equivalent_wavevectors": 2, "frequency_cm-1": 8, "speed_km_per_s": 1.8, "lifetime_ps": 39, "percent_of_heat": 1.2}, {"branch": 2, "at": "q = (1/9, 0, 0)", "equivalent_wavevectors": 2, "frequency_cm-1": 9, "speed_km_per_s": 1.8, "lifetime_ps": 33, "percent_of_heat": 1.2}, {"branch": 1, "at": "q = (0, 1/5, 1/11)", "equivalent_wavevectors": 4, "frequency_cm-1": 10, "speed_km_per_s": 1.6, "lifetime_ps": 25, "percent_of_heat": 1.2}], "heat_capacity_weighted_anharmonic_linewidth_percent_of_frequency": 8.0, "cubic_forces_at_classical_thermal_displacements_percent_of_harmonic": 29, "four_phonon_percent_of_heat_carrying_phonons_scattering": 19, "tunnelling_percent_of_conductivity": 27}, "ground_state": {"method": "r²SCAN+rVV10", "program": "dft", "energy_above_hull_meV_per_atom": 0, "magnetic_order": "none"}, "notes_on_the_results": {"notes": ["The conductivity would be 20% higher without four-phonon scattering, and unchanged in the relaxation-time approximation.", "Our own correction for the longest sound waves, which phono3py's mesh samples poorly, gives 6% of the conductivity.", "The grains' walls are taken to scatter every phonon. The conductivity in grains includes 0.15 W/(m K) of tunnelling, which was calculated again with the walls' scattering added to the modes' widths. The values by axis within one grain include tunnelling.", "Tunnelling isn't calculated again for the mean values without four-phonon scattering and with one isotope of each element, but is held at 0.15 W/(m K).", "By the fitted force constants, the lowest optical mode at Γ is 52 cm⁻¹, with 88% of its kinetic energy on Ba and 12% on I; and the lowest mode of the waves that double the cell, at the zone-boundary point q = (0, 0, 1) ≡ (0, 1, 0), is 17 cm⁻¹, moving the atoms mostly along a, with 62% of its kinetic energy on Ba and 35% on I. Under 40 cm⁻¹ the fit can be off by tens of cm⁻¹, and can hide a weak instability. A mode can be low because its atoms are heavy, so these shares needn't show which atom is held most loosely.", "At 600 K its phonons are strongly damped. Heat then also shifts their frequencies, which is left out, and can change the value by a third or more.", "A separate calculation of its harmonic spectrum, by frozen waves, found no imaginary mode at its own wavevectors."]}, "run_times": {"this_property": ["Drawing of randomly displaced supercells: 2 s on 4 vCPUs (Intel Xeon).", "r²SCAN+rVV10 single point, 90 runs: from 8 s (50 atoms, 2 k-points) to 17 s (50 atoms, 4 k-points) on 16 vCPUs (AMD EPYC), summing to 18 min.", "r²SCAN+rVV10 single point, 42 runs: from 13 s (30 atoms, 2 k-points) to 29 s (30 atoms, 4 k-points) on 4 vCPUs (AMD EPYC), summing to 14 min.", "r²SCAN DFPT permittivity and Born charges with their ground state (10 atoms, 32 k-points, further k-points of its own for the field's response): 14 s on 16 vCPUs (AMD EPYC).", "phono3py and FourPhonon, phonon Boltzmann transport with three-phonon scattering and randomly sampled four-phonon processes, after a fit of force constants to given forces (10 atoms, 990 three-phonon q-points): 3.3 min on 16 vCPUs (AMD EPYC).", "Together these used 6.6 vCPU-hours."]}}